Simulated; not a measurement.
{"material": "amorphous Ga₇₈Sn₂₂ oxide", "nominal_atomic_percent": {"Ga": 29.89, "O": 61.69, "Sn": 8.43}, "how_its_cells_were_made": "The learned potential PET-MAD-S 1.6 cooled 6 melts of about 100 atoms (starting temperature 3100 to 3900 K) at 69 to 85 K/ps, with its pressure corrected to DFT's, to 45% of their starting temperature, and then to 300 K in a few ps. VASP, in r²SCAN+rVV10 without spin, then relaxed each glass's atoms and volume at 0 K. Springs kept the hot anions from pairing. So fast a quench leaves more disorder than a real glass has, and the composition may really crystallise or unmix.", "cells": 6, "density": {"method": "The volume that VASP's r²SCAN+rVV10 gave after the learned potential's quench.", "known_error": "It was 4% from the measured density (root mean square) in 45 oxide glasses and dense films.", "g_per_cm3": 5.61}, "thermal_conductivity": {"method": "Calculated by the harmonic theory of Allen and Feldman, in r²SCAN+rVV10 without spin, by our plane-wave PAW DFT code. That relaxed each cell's atoms again at its volume, to 0.003 eV/Å, and found its force constants by perturbation theory, at 500 eV and Γ. They were interpolated to 4×4×4 wavevectors, with the long-ranged forces of the Born charges. A mode's diffusivity sums its couplings to the others by the heat flux, and we gave that sum's delta function a Gaussian's standard deviation of 1.1 meV, which is four spacings of the lower half of the modes. The modes have Bose–Einstein statistics, and the structure is frozen at every temperature. Anharmonicity, the long free paths of sound waves, any electrons' heat and a film's interfaces are left out.", "known_error": "It usually reads low, and it failed its check on films. For about 55 bulk oxide glasses at room temperature, it gave a median 0.8 of the measured value, and 0.65 to 1.1 for eight in ten. About a quarter of those were measured as diffusivities, which we multiplied by our own heat capacities. For 19 oxide and nitride films the median was 0.8 too, but that range was 0.5 to 1.6, and it predicted the changes between one laboratory's films no better than assuming none. In–Zn and In–Ga–Zn oxides read 0.45 to 0.75, and no oxide of Hf or Zr could be checked. Other temperatures are nearly unchecked, and the cold values can be much lower still, as Si₃N₄'s was at 100 K.", "numerical_tests": "In tests on three to fourteen oxide cells each, other k-points, a higher cutoff or HSE06 moved the value at 300 K by under 2%. Twice the atoms moved Al₂O₃'s by 2%, and SiO₂'s by −1 ± 8%. VASP's force constants, with our own sum, agreed within 3% in two cells.", "at_300_k_w_per_m_k": 0.865, "its_standard_error_over_the_cells": 0.01, "by_cell_at_300_k_w_per_m_k": {"1": 0.853, "2": 0.821, "3": 0.863, "4": 0.888, "5": 0.893, "6": 0.874}, "thermal_diffusivity_at_300_k_mm2_per_s": 0.339, "by_temperature_w_per_m_k": {"100 K": 0.465, "150 K": 0.626, "200 K": 0.735, "250 K": 0.812, "300 K": 0.865, "400 K": 0.932, "500 K": 0.969, "600 K": 0.991}}, "minimum_thermal_conductivity": {"method": "Cahill and Pohl's formula, for comparison, with the speeds of sound from Voigt's averages of VASP's r²SCAN+rVV10 elastic constants. For those a learned potential proposed how the ions follow a strain.", "known_error": "For about 75 oxides and nitrides, the value at 300 K was a median 1.0 times the measured one, and 0.7 to 1.6 for eight in ten. Such cells' Young's moduli average about a fifth under the measured ones, so the speeds are probably a tenth low.", "longitudinal_and_transverse_speeds_km_per_s": [5.44, 2.9], "at_300_k_w_per_m_k": 1.0, "at_high_temperature_w_per_m_k": 1.2}, "thermodynamics": {"method": "Our harmonic sums over the same r²SCAN+rVV10 modes of our DFT code, at constant volume.", "known_error": "They weren't checked against measurements. They leave out anharmonicity, expansion, the glass transition and the configurational entropy.", "heat_capacity_j_per_g_k": {"100 K": 0.186, "150 K": 0.281, "200 K": 0.356, "250 K": 0.412, "300 K": 0.455, "400 K": 0.51, "500 K": 0.542, "600 K": 0.561}, "vibrational_entropy_at_300_k_j_per_k_and_mole_of_atoms": 19.1, "zero_point_energy_mev_per_atom": 70.8}, "vibrations": {"method": "Our sums over the same harmonic r²SCAN+rVV10 modes and Allen–Feldman diffusivities of our DFT code, with the cells pooled. A participation ratio is 1 where all atoms share a mode's energy equally.", "known_error": "They weren't checked against measurements. In four cells of various glasses, VASP's wavenumbers agreed within about 5 cm⁻¹ (root mean square). So small a cell describes the lowest band poorly, and overstates a localised mode's participation ratio.", "columns": ["per cent of the modes", "their mean diffusivity in mm²/s", "per cent of the conductivity at 300 K", "their mean participation ratio at Γ", "per cent of the infrared intensity at Γ, by the Born charges of every cell"], "by_wavenumber_per_cm": {"0 to 50": [1.2, 1.072, 5.1, 0.15, 0.2], "50 to 100": [6.2, 0.571, 13.9, 0.31, 0.8], "100 to 150": [9.8, 0.461, 17.4, 0.35, 1.6], "150 to 200": [9.9, 0.416, 15.4, 0.4, 3.2], "200 to 250": [9.3, 0.359, 12.0, 0.42, 5.2], "250 to 300": [8.6, 0.315, 9.4, 0.43, 7.3], "300 to 350": [7.3, 0.261, 6.2, 0.41, 7.9], "350 to 400": [5.8, 0.198, 3.5, 0.3, 7.0], "400 to 450": [4.4, 0.192, 2.4, 0.24, 8.6], "450 to 500": [5.1, 0.227, 3.0, 0.23, 11.5], "500 to 550": [5.3, 0.226, 2.9, 0.23, 11.4], "550 to 600": [5.4, 0.223, 2.6, 0.24, 12.5], "600 to 650": [5.5, 0.213, 2.3, 0.21, 7.9], "650 to 700": [5.0, 0.211, 1.9, 0.21, 7.0], "700 to 750": [4.7, 0.17, 1.3, 0.16, 3.8], "750 to 800": [3.8, 0.104, 0.6, 0.09, 2.4], "800 to 850": [2.1, 0.048, 0.1, 0.05, 1.4], "850 to 900": [0.6, 0.02, 0.0, 0.03, 0.5]}}, "dielectric_response": {"method": "Perturbation theory in r²SCAN+rVV10 by our DFT code, on a shifted 2×2×2 mesh, with the ions' part from the harmonic modes at Γ. One soft mode can dominate that part in a cell, so these are medians over every cell.", "known_error": "These weren't themselves checked against measurements. In 356 oxide cells both constants were a median 2% above those of a method in VASP, whose static constant erred by about 25% against measured oxides. That one was 1.6 to 1.8 times too high for five of nine films with much La or Zr, and only 0.4 to 0.6 of the four highest measured constants, those of Nb₂O₅, SrTa₂O₆, LaLuO₃ and a bismuth borate.", "electronic_dielectric_constant": 3.78, "static_dielectric_constant": 12.8, "mean_born_charges_e": {"Ga": 3.01, "O": -2.0, "Sn": 4.01}}, "run_times": ["r²SCAN+rVV10 relaxation, perturbation theory with a field and Allen–Feldman sums in our DFT code, 6 runs (99 to 102 atoms): 573 to 711 s each on 16 vCPUs (AMD EPYC)."]}